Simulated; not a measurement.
{"formula": "Na2S", "space_group": "Fm-3m", "property": "relaxed structure and ground state", "method": {"name": "LDA", "program": "dft", "in_general": "The crystal is relaxed with density functional theory in a plane-wave PAW code, using LDA, the local density approximation, with spin. DFT starts from a learned potential's guess (PET-MAD or PET-OMat) where that lies near the starting structure, and from the starting structure too where the guess goes far. A few collinear magnetic orders are tried wherever a moment survives, and the relaxation keeps the starting symmetry unless such an order lowers it. All this is at 0 K, for perfectly ordered crystals, without zero-point energy, spin–orbit coupling, a Hubbard U or long-range dispersion forces.", "caveats": ["Its PAW files were made for PBE, and in tests two programs' LDA formation energies typically differed by 0.01 eV per atom, and by 0.02 in oxides."]}, "structure": {"cell": {"a": 6.384}, "sites": [["Na", "8c", 0.25, 0.25, 0.25], ["S", "4a", 0, 0, 0]], "relaxed_in": "LDA", "starting_structure": "a measured one from the Crystallography Open Database", "before_relaxation": {"space_group": "Fm-3m", "cell": {"a": 6.547}, "sites": [["Na", "8c", 0.25, 0.25, 0.25], ["S", "4a", 0, 0, 0]]}}, "values": {"volume_Å3_per_atom": 21.68, "density_g_per_cm3": 1.99, "formation_energy_eV_per_atom": -1.122, "band_gap_eV": 2.48, "least_direct_gap_eV": 2.48, "magnetic_order": "none"}, "measured": ["Measured at an unlisted temperature: a = 6.547 Å (Bonneau et al., Inorganic Chemistry 31, 2127, 1992; COD 4344366). The relaxed volume is 7.3% smaller."], "notes_on_the_results": {"notes": ["Relaxed Na₂S: space group Fm-3m, 3 atoms in the primitive cell, 21.68 Å³ per atom, 1.99 g/cm³", "Neighbours: Na has 4 S at 2.76 Å [NaS₄ tetrahedron]. S has 8 Na at 2.76 Å [SNa₈ cube]. The shortest Na–Na distance is 3.19 Å.", "Formation energy: −1.122 eV per atom, from bcc Na (space group Im-3m) and orthorhombic S₈ (space group Fddd).", "Magnetism: no moments survive from a start with parallel spins.", "Band gap (LDA): 2.48 eV, direct, at Γ."]}, "run_times": {"this_calculation": ["LDA single point, 2 runs (3 atoms): 1 s (5×5×5 k-mesh, spin-polarised) and 1 s (8×8×8 k-mesh) on 4 vCPUs (AMD EPYC).", "LDA relaxation (3 atoms, 5×5×5 k-mesh, 4 steps): 1 s on 4 vCPUs (AMD EPYC).", "LDA single point with band energies, 2 runs (3 atoms, 5×5×5 k-mesh): 1 s (bands at 47 k-points) and 1 s (bands at 9 k-points) on 4 vCPUs.", "Together these used 20 vCPU-seconds."]}}